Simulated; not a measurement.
{"formula": "C10H10F2N6O6", "space_group": "P2_1/c", "property": "spin–orbit splittings at the band edges", "method": {"name": "r²SCAN with spin–orbit coupling", "program": "dft", "known_error": "In our tests on 11 semiconductors with no atom heavier than tellurium, r²SCAN's split-off energies were typically 5% under the measured ones (in Carrier and Wei, arXiv:cond-mat/0403409), while its gaps are usually too narrow, and its spin splittings have had only one test against measurement (Sakano et al., arXiv:1205.3005)."}, "notes": ["The bands, and so the gap, were made self-consistent with spin–orbit coupling, with no atom moved.", "The crystal has an inversion, which with time reversal keeps every level twofold, so no band's spins are split.", "Coordinates of k are in the reciprocal axes of the conventional cell.", "The remaining notes are on the crystal's structure and ground state.", "In a crystal of molecules, the gap in r²SCAN+rVV10 was typically 35 to 45% narrower than by G₀W₀ in our tests."], "structure": {"cell": {"a": 5.187, "b": 15.145, "c": 7.717, "beta": 93.9}, "sites": [["C", "4e", 0.0472, 0.2432, 0.2486], ["C", "4e", 0.1796, 0.1071, 0.6842], ["C", "4e", 0.3884, 0.1431, 0.5992], ["C", "4e", 0.3902, 0.5184, 0.5537], ["C", "4e", 0.4205, 0.2311, 0.588], ["H", "4e", 0.0179, 0.0021, 0.237], ["H", "4e", 0.1283, 0.6411, 0.6714], ["H", "4e", 0.2602, 0.5212, 0.1471], ["H", "4e", 0.2746, 0.1455, 0.1455], ["H", "4e", 0.4237, 0.7387, 0.477], ["O", "4e", 0.1005, 0.694, 0.1807], ["O", "4e", 0.2631, 0.0373, 0.1345], ["O", "4e", 0.3567, 0.6001, 0.5542], ["N", "4e", 0.0214, 0.1658, 0.756], ["N", "4e", 0.1382, 0.022, 0.698], ["N", "4e", 0.2507, 0.2138, 0.1589], ["F", "4e", 0.4437, 0.5859, 0.964]], "relaxed_in": "r²SCAN+rVV10", "starting_structure": "a measured one from the Crystallography Open Database"}, "values": {"r²SCAN_gap_without_the_coupling_eV": 3.44, "r²SCAN_gap_with_the_coupling_eV": 3.44, "valence_top_at": "near k = (0.33, 0, 0.33)", "conduction_bottom_at": "near k = (0.33, 0.08, 0.08)", "valence_spin_splitting_meV": 0, "valence_spin_splitting_coefficient_α_eV_Å": 0, "conduction_spin_splitting_meV": 0, "conduction_spin_splitting_coefficient_α_eV_Å": 0}, "ground_state": {"method": "r²SCAN+rVV10", "program": "dft", "energy_above_hull_meV_per_atom": 161, "magnetic_order": "none"}, "notes_on_the_results": {"notes": ["Without the coupling, neither edge is a threefold level that lies clear of the other bands, so no split-off energy is given."]}, "run_times": {"this_property": ["r²SCAN single point, 2 runs (68 atoms): 10 s (24 k-points) and 31 s (64 k-points) on 16 vCPUs.", "r²SCAN single point with band energies, 2 runs (68 atoms, 24 k-points): 20 s (bands at 36 k-points) and 24 s (bands at 56 k-points) on 16 vCPUs (AMD EPYC).", "r²SCAN+SOC single point with band energies (68 atoms, 24 k-points, with a search for the band edges over many further k-points): 26 s on 16 vCPUs (AMD EPYC).", "Together these used 30 vCPU-minutes."]}}